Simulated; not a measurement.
{"material": "amorphous Ge₄₀Te₃₆Se₂₄", "nominal_atomic_percent": {"Ge": 40.0, "Se": 24.0, "Te": 36.0}, "how_its_cells_were_made": "A learned potential (a NEP) cooled 6 melts of about 100 atoms (starting temperature 1200 K) at 0.7 K/ps, under 0.3 GPa, and another, PET-MAD, annealed them. VASP, in r²SCAN+rVV10 without spin, then relaxed each glass's atoms and volume at 0 K. The melts were cooled under a load, which was chosen to bring six trial glasses near their measured densities. So fast a quench leaves more disorder than a real glass has, and the composition may really crystallise or unmix.", "cell": "Number 3 of 6. One cell's values scatter about the glass's.", "atoms_in_the_cell": {"Ge": 40, "Se": 24, "Te": 36}, "structure": {"method": "A learned potential's quench, last relaxed in r²SCAN+rVV10 by our DFT code.", "cubic_cell_side_angstrom": 14.439, "positions_angstrom": {"Ge": [[4.85, 13.69, 10.73], [11.45, 1.56, 14.12], [10.13, 6.18, 4.57], [5.88, 5.68, 8.12], [0.56, 10.12, 5.9], [11.43, 5.16, 1.25], [5.37, 2.99, 10.89], [11.37, 12.89, 2.21], [0.36, 14.36, 0.74], [3.43, 7.27, 2.99], [5.46, 11.18, 7.13], [7.57, 4.32, 3.21], [10.68, 2.16, 4.14], [8.41, 10.97, 8.78], [3.38, 4.55, 13.81], [8.17, 10.92, 3.12], [11.95, 4.7, 11.4], [10.44, 14.41, 7.37], [6.11, 14.37, 4.7], [11.8, 9.71, 4.35], [9.71, 1.29, 10.49], [1.59, 9.03, 9.06], [5.22, 6.54, 11.5], [5.15, 4.06, 3.85], [1.36, 12.89, 9.88], [4.84, 9.42, 0.83], [1.9, 10.77, 13.84], [7.67, 0.54, 1.2], [11.76, 3.53, 7.59], [3.66, 2.45, 2.65], [12.55, 7.35, 13.18], [6.35, 9.06, 9.0], [12.56, 7.5, 8.37], [3.19, 0.96, 5.94], [0.46, 5.86, 1.01], [12.67, 12.28, 12.8], [8.54, 13.95, 11.88], [0.31, 5.02, 8.59], [11.5, 11.87, 10.08], [9.66, 7.36, 11.16]], "Se": [[0.29, 6.89, 10.04], [10.22, 2.93, 12.09], [9.8, 14.01, 13.98], [11.6, 0.02, 9.67], [2.45, 2.71, 0.6], [4.32, 7.33, 9.25], [11.31, 9.1, 10.83], [13.97, 8.73, 4.23], [6.33, 13.2, 12.58], [10.35, 9.73, 2.44], [5.18, 0.55, 2.44], [2.09, 6.63, 13.89], [7.56, 7.41, 7.73], [8.77, 2.78, 1.79], [12.95, 7.29, 1.29], [10.18, 6.34, 13.26], [6.86, 4.83, 10.45], [1.65, 5.67, 3.07], [13.52, 5.81, 6.75], [9.2, 11.77, 11.12], [5.28, 7.16, 1.47], [7.16, 12.87, 7.83], [10.61, 11.34, 7.81], [14.0, 10.24, 8.04]], "Te": [[1.58, 1.73, 4.05], [5.46, 2.5, 5.97], [12.46, 0.9, 2.43], [4.16, 9.73, 12.77], [3.82, 12.87, 5.48], [2.82, 13.3, 14.1], [8.52, 6.7, 2.56], [4.49, 6.25, 5.16], [2.83, 9.76, 2.55], [8.68, 13.54, 3.45], [5.96, 4.64, 14.33], [13.61, 11.82, 0.89], [8.51, 4.47, 5.71], [7.34, 8.49, 11.57], [7.03, 10.84, 0.76], [3.0, 4.15, 11.26], [1.95, 1.42, 8.2], [13.68, 0.56, 12.79], [11.35, 9.78, 13.35], [2.73, 8.92, 6.53], [12.19, 12.31, 4.8], [0.59, 12.55, 4.88], [2.62, 4.1, 7.74], [6.02, 1.01, 9.22], [12.13, 4.54, 3.85], [12.54, 1.36, 6.16], [2.56, 0.24, 11.7], [3.78, 11.61, 9.6], [10.51, 8.27, 6.16], [6.9, 9.88, 5.03], [13.55, 3.84, 0.1], [10.39, 5.7, 9.27], [0.4, 11.01, 11.62], [9.07, 2.36, 8.25], [6.08, 2.08, 13.25], [13.46, 3.0, 9.7]]}}, "density": {"method": "The volume that VASP's r²SCAN+rVV10 gave after the learned potential's quench.", "known_error": "It was about 4% under the measured density in 32 chalcogenide glasses and films.", "g_per_cm3": 5.18}, "thermal_conductivity": {"method": "Calculated by the harmonic theory of Allen and Feldman, in r²SCAN+rVV10 without spin, by our plane-wave PAW DFT code. That relaxed the cell's atoms again at its volume, to 0.003 eV/Å, and found its force constants by perturbation theory, at 300 eV and Γ. They were interpolated to 4×4×4 wavevectors, with the long-ranged forces of the Born charges. A mode's diffusivity sums its couplings to the others by the heat flux, and we gave that sum's delta function a Gaussian's standard deviation of 0.35 meV, which is four spacings of the lower half of the modes. The modes have Bose–Einstein statistics, and the structure is frozen at every temperature. Anharmonicity, the long free paths of sound waves, any electrons' heat and a film's interfaces are left out.", "known_error": "It usually reads low, and it failed its check on changes. For about 35 chalcogenide glasses and films at room temperature, it gave a median of about 0.75 of the measured value, and 0.6 to 1.15 for eight in ten. Most bulk selenides read about 0.7, as did Ge₂Sb₂Te₅, the best-measured film, while one laboratory's films and two Te-rich glasses mostly read high. It followed the changes among bulk Ge–Ga–Se glasses, but among like tellurides it did worse than assuming none. Other temperatures are unchecked, and many such glasses soften or crystallise below 600 K.", "at_300_k_w_per_m_k": 0.158, "along_x_y_and_z_at_300_k_w_per_m_k": [0.158, 0.161, 0.157], "by_temperature_w_per_m_k": {"100 K": 0.146, "150 K": 0.153, "200 K": 0.156, "250 K": 0.158, "300 K": 0.158, "400 K": 0.159, "500 K": 0.16, "600 K": 0.16}}, "dielectric_response": {"method": "Perturbation theory in r²SCAN+rVV10 by our DFT code, on one shifted k-point, with the ions' part from the harmonic modes at Γ. One soft mode can dominate that part in a cell.", "known_error": "These weren't checked against measurements, and defect levels in a quenched cell's gap can inflate them. In 99 chalcogenide cells the electronic constant was a median 6% above that of a method in VASP, and the static one 9%. In this cell, the program warned that the k-points may be too few for this response.", "electronic_dielectric_constant": 16.3, "static_dielectric_constant": 31.6, "mean_born_charges_e": {"Ge": 2.4, "Se": -2.28, "Te": -1.15}}, "run_times": ["r²SCAN+rVV10 relaxation, perturbation theory with a field and Allen–Feldman sums in our DFT code (100 atoms): 939 s on 16 vCPUs (AMD EPYC)."]}